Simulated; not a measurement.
{"formula": "V2Pd5Pt4", "space_group": "P2/m", "property": "altermagnetism and spin splitting", "method": {"name": "r²SCAN", "program": "dft", "known_error": "Its classing of a given order agreed with a second analysis for all 137 antiferromagnets in our tests, so it is as sure as the calculated order and structure."}, "notes": ["The values leave out spin–orbit coupling."], "caution": "The crystal's structure or ground state is in some doubt; see the notes after the results.", "structure": {"cell": {"a": 6.864, "b": 2.718, "c": 8.887, "beta": 93.79}, "sites": [["V", "2m", 0.4276, 0, 0.3578], ["Pd", "1a", 0, 0, 0], ["Pd", "2m", 0.0558, 0, 0.3088], ["Pd", "2m", 0.3243, 0, 0.8412], ["Pt", "2n", 0.2505, 0.5, 0.5628], ["Pt", "2n", 0.3192, 0.5, 0.1204]], "relaxed_in": "r²SCAN", "starting_structure": "a calculated one from the Alexandria database"}, "values": {"is_altermagnet": false, "largest_spin_moment_within_a_sphere_μB": 0.89}, "ground_state": {"method": "r²SCAN", "program": "dft", "energy_above_hull_meV_per_atom": 79, "magnetic_order": "antiferromagnetic"}, "notes_on_the_results": {"notes": ["In the calculated order, spins are opposed in all of the V–V pairs at 2.65 Å and in all at 2.72 Å. The real crystal's pattern can be another.", "It isn't an altermagnet, since a translation takes one spin's atoms to the other's, which makes the two spins' bands the same at every k-point. None of the orders that were searched is one.", "The remaining notes are on the crystal's structure and ground state.", "Only some starts reach its moments, and DFT often gives such a metal moments that the real one lacks, so this one's may not be real."]}}